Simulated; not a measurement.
{"material": "amorphous SiO₂/largely crystalline HfO₂ with an oxide layer of 50% Po and 50% Y, at 3.6×10¹⁴ cations/cm²", "family": "thinner and thicker dipole layers between amorphous silica and largely crystalline hafnia", "design": {"dopant": "Y", "codopant": "Po", "share": 50, "cations": 4}, "added_cations_1e14_per_cm2": {"Po": 1.81, "Y": 1.81}, "method": "Learned potentials made this structure. NEP89 quenched the two films, and PET-MAD relaxed them, and then, with every mass set to 25 u, melted the middle of the stack at 5000 K, held it at 3200 K for 4.5 ps, cooled it to 1400 K in 9 ps and then to 100 K, and relaxed it. r²SCAN at 500 eV (PAW, Γ point, dipole correction) then relaxed it for up to 12 steps, towards 0.12 eV/Å. Atoms tagged 0 stayed where the potentials put them, and those tagged 2 moved as one body. The undoped stacks' and crystalline oxides' values were calculated beforehand in the DFT code, with the same PAW files. A threshold shift is the vacuum step of a blank, which is the same stack with a layer of HfO₂, less this stack's. The blank's layer has as many cations as this one. What HSE06 adds to the blank is taken from a blank with eight. No cell was tested for whether bonds still join the silica to the hafnia.", "check_against_measurements": "At this dose the method failed its check. With La, Al and Y, mean shifts from the blank were 0.165 V off, where predicting no shift gives 0.166, though the three came out in the measured order. From the stack with no layer, which wasn't the check's zero, they were 0.05 V off. The measured values were interpolated or scaled from other doses, and the other elements and quantities are unchecked at this one. No measured shift was compared for Po. Measured with Y alone, in other stacks: −0.14 V for 0.1 nm of its oxide, and −0.22 V for 0.7 nm (Zheng et al., IEEE Transactions on Electron Devices, 2022).", "limits": "There is no silicon channel, gate metal or fixed charge, and the layer was put at the interface by hand. The potentials have no explicit long-range electrostatics. PET-MAD's energies favour large dipoles more than r²SCAN's do, so it probably exaggerates differences between layers. The slab's free faces can set its gap. The melt's height is fixed by an assumed volume for each oxide, which the added thickness mostly repeats.", "note": "This is one small glass. Its step scatters from glass to glass by 0.6 to 1.2 V, depending on the layer, so only the mean of many is a prediction. A state's shares are as the DFT code divides it among the atoms, and another division would give other shares.", "zero_of_the_shifts": "The blank only adds HfO₂ to HfO₂, which should shift nothing, yet its vacuum step lies 0.21 ± 0.05 V from that of the stack with no layer, for an unknown cause. So the zero of these shifts is unsure by about that much, and those from the blank were mostly more negative than the measured ones.", "threshold_shift_of_all_cells_V": {"mean": -0.517, "standard_error": 0.073, "cells": 127, "mean_from_the_stack_with_no_layer": -0.297}, "r2SCAN": {"vacuum_step_hafnia_less_silica_eV": -1.374, "slab_gap_eV": 3.516, "highest_filled_state_shares": {"O": 0.95, "Si": 0.0, "Hf": 0.04, "Po": 0.0, "Y": 0.0}, "lowest_empty_state_shares": {"O": 0.47, "Si": 0.03, "Hf": 0.0, "Po": 0.48, "Y": 0.02}, "threshold_shift_V": 0.103, "largest_force_left_eV_per_angstrom": 0.106, "dopants": {"Po": {"effective_coordination_number": 3.26, "oxygen_bond_angstrom": 2.062, "share_of_its_oxygens_on_Si": 0.71, "share_of_its_oxygens_on_Hf": 0.14}, "Y": {"effective_coordination_number": 5.45, "oxygen_bond_angstrom": 2.261, "share_of_its_oxygens_on_Si": 0.36, "share_of_its_oxygens_on_Hf": 0.73}}, "Si_O_Si_bridges": 42, "oxygens_on_one_Si": 12, "O_O_bonds": 0}, "structure_from_the_learned_potentials": {"cell_angstrom": [10.5, 10.5, 28.0], "elements": "O Si O O O Si Si Si Si O O Si O O O O Si O O O O O O Si O Si O O O O O Si O O O O Si O O Si O O Si O Si Si O O O Si Si Si Si O Si Si O Si O O O Si Si O O O O O O O O O O Hf O O O Hf Hf Hf O O O Hf O O O O Hf Hf Hf Hf O Hf Hf O O O O O Hf Hf O O O Hf Hf Hf O O O O O O O Hf O O O O O O O Hf O O Hf Hf Hf O O Hf O O O O Hf O O O O O O Hf O O O Po O O O Y O Y Po", "tags": "10011101111111000001100011010111011110101011100001010001110100000111000122221112212121111111212211222121222122221112111221121212211122112211221211111111111", "positions_angstrom": [[2.013, 2.021, 10.614], [4.524, 10.298, 5.787], [1.972, 4.996, 6.333], [3.05, 0.036, 9.442], [2.646, 6.355, 10.162], [2.402, 3.323, 11.485], [3.104, 3.962, 6.903], [2.305, 6.638, 13.924], [7.946, 9.815, 11.122], [10.386, 6.755, 10.585], [4.664, 1.2, 16.702], [0.185, 10.12, 12.612], [1.198, 4.43, 11.254], [8.535, 5.174, 13.16], [4.598, 0.019, 7.425], [3.506, 0.895, 5.124], [0.924, 6.164, 6.798], [7.426, 4.479, 6.18], [9.435, 8.549, 8.497], [3.297, 5.383, 14.111], [6.988, 0.404, 11.819], [1.912, 10.171, 6.729], [0.801, 6.593, 8.368], [9.848, 1.529, 6.131], [3.067, 8.033, 14.212], [7.273, 4.481, 12.414], [3.828, 8.836, 5.563], [7.7, 1.023, 14.478], [4.62, 3.964, 6.236], [1.588, 6.688, 12.466], [5.208, 6.347, 10.01], [9.755, 7.061, 9.078], [3.237, 8.404, 8.082], [2.512, 2.757, 13.017], [7.214, 8.339, 10.989], [5.382, 0.867, 13.719], [2.388, 0.454, 10.828], [7.57, 10.186, 7.38], [7.113, 2.88, 12.679], [2.565, 8.672, 6.607], [9.193, 9.631, 12.15], [9.697, 3.078, 6.538], [6.857, 1.363, 13.127], [4.868, 8.174, 12.095], [5.622, 7.878, 10.71], [2.15, 1.126, 6.007], [9.974, 0.565, 7.445], [9.91, 5.659, 6.414], [6.497, 2.114, 6.767], [3.835, 5.307, 9.785], [7.138, 0.727, 6.197], [1.843, 1.64, 14.033], [8.919, 4.444, 6.886], [8.658, 4.427, 8.505], [4.135, 9.626, 8.71], [7.378, 5.054, 9.253], [5.299, 9.006, 9.583], [1.313, 6.034, 11.005], [6.092, 4.233, 8.382], [1.057, 10.078, 11.226], [2.488, 2.455, 6.903], [8.942, 10.105, 8.263], [6.124, 3.7, 6.839], [1.508, 7.546, 6.124], [8.492, 1.073, 5.352], [7.313, 4.639, 10.79], [8.522, 0.021, 9.772], [8.137, 6.569, 9.12], [3.309, 4.565, 8.368], [6.03, 0.002, 5.251], [0.724, 1.404, 5.274], [3.749, 4.096, 10.905], [3.547, 2.816, 21.058], [5.297, 3.933, 21.339], [0.05, 5.343, 20.857], [5.29, 5.304, 22.808], [7.255, 1.768, 17.38], [6.853, 0.324, 18.825], [6.922, 5.737, 18.721], [7.05, 1.35, 22.449], [7.048, 0.093, 20.867], [5.214, 1.531, 19.083], [1.796, 0.053, 22.821], [5.318, 3.003, 17.459], [7.044, 8.067, 21.05], [5.132, 6.798, 19.019], [6.827, 7.027, 17.152], [4.03, 6.484, 16.785], [4.23, 9.594, 13.404], [3.599, 0.175, 18.675], [8.739, 3.238, 17.487], [1.53, 3.001, 17.295], [3.535, 5.344, 20.858], [6.142, 0.391, 15.639], [8.801, 3.931, 21.342], [8.794, 5.306, 22.809], [5.271, 3.591, 15.418], [5.317, 4.259, 19.149], [8.802, 0.054, 22.819], [5.298, 0.054, 22.822], [5.295, 9.184, 21.349], [3.48, 5.564, 18.601], [3.544, 0.092, 20.865], [3.479, 0.175, 11.947], [0.05, 2.816, 21.06], [3.541, 6.595, 22.443], [1.798, 3.934, 21.346], [0.237, 0.075, 18.695], [0.049, 0.094, 20.861], [0.043, 8.068, 21.053], [5.301, 2.496, 22.869], [1.79, 7.747, 22.873], [8.912, 6.648, 18.671], [2.018, 1.316, 18.234], [1.86, 9.55, 19.321], [3.548, 1.347, 22.449], [6.875, 9.661, 17.149], [8.753, 4.069, 19.234], [8.776, 9.81, 19.118], [1.8, 2.496, 22.876], [5.295, 7.744, 22.871], [0.951, 6.653, 14.889], [10.118, 1.839, 17.854], [7.042, 6.597, 22.438], [2.658, 0.256, 14.466], [7.04, 5.342, 20.853], [5.131, 8.098, 17.351], [8.795, 9.184, 21.345], [0.049, 1.345, 22.449], [3.401, 3.846, 17.387], [5.882, 5.168, 12.912], [0.149, 5.592, 18.797], [7.051, 2.818, 21.055], [8.791, 7.746, 22.87], [5.314, 9.137, 15.18], [0.097, 9.423, 17.083], [1.793, 9.184, 21.346], [3.543, 8.067, 21.059], [1.752, 6.623, 18.461], [10.424, 4.385, 17.109], [1.794, 5.304, 22.82], [8.798, 2.497, 22.876], [5.328, 9.42, 19.146], [0.043, 6.598, 22.443], [3.441, 9.287, 17.225], [0.455, 9.027, 13.784], [8.709, 7.515, 15.182], [9.716, 7.042, 13.597], [1.648, 4.116, 19.205], [1.492, 2.389, 15.424], [7.027, 4.347, 17.236], [8.653, 8.286, 17.198], [0.472, 1.084, 13.276], [1.778, 9.077, 15.722], [5.23, 5.486, 14.851]]}, "structure_after_r2SCAN": {"cell_angstrom": [10.5, 10.5, 28.0], "elements": "O Si O O O Si Si Si Si O O Si O O O O Si O O O O O O Si O Si O O O O O Si O O O O Si O O Si O O Si O Si Si O O O Si Si Si Si O Si Si O Si O O O Si Si O O O O O O O O O O Hf O O O Hf Hf Hf O O O Hf O O O O Hf Hf Hf Hf O Hf Hf O O O O O Hf Hf O O O Hf Hf Hf O O O O O O O Hf O O O O O O O Hf O O Hf Hf Hf O O Hf O O O O Hf O O O O O O Hf O O O Po O O O Y O Y Po", "tags": "10011101111111000001100011010111011110101011100001010001110100000111000122221112212121111111212211222121222122221112111221121212211122112211221211111111111", "positions_angstrom": [[1.935, 2.095, 10.509], [4.524, 10.298, 5.787], [1.972, 4.996, 6.333], [3.008, 0.031, 9.408], [2.574, 6.374, 10.147], [2.314, 3.362, 11.441], [3.104, 3.962, 6.903], [2.211, 6.766, 13.869], [7.864, 9.842, 11.109], [10.298, 6.756, 10.558], [4.295, 1.602, 16.71], [0.082, 10.218, 12.56], [1.111, 4.47, 11.24], [8.493, 5.275, 13.202], [4.598, 0.019, 7.425], [3.506, 0.895, 5.124], [0.924, 6.164, 6.798], [7.426, 4.479, 6.18], [9.435, 8.549, 8.497], [3.229, 5.526, 14.0], [6.909, 0.462, 11.767], [1.912, 10.171, 6.729], [0.801, 6.593, 8.368], [9.848, 1.529, 6.131], [2.926, 8.183, 14.147], [7.255, 4.605, 12.398], [3.828, 8.836, 5.563], [7.482, 1.204, 14.425], [4.62, 3.964, 6.236], [1.485, 6.778, 12.416], [5.118, 6.396, 10.043], [9.728, 7.058, 9.039], [3.237, 8.404, 8.082], [2.393, 2.805, 12.966], [7.158, 8.348, 11.025], [5.191, 1.114, 13.518], [2.258, 0.521, 10.725], [7.57, 10.186, 7.38], [7.065, 2.998, 12.568], [2.565, 8.672, 6.607], [9.087, 9.678, 12.166], [9.697, 3.078, 6.538], [6.732, 1.493, 13.011], [4.799, 8.273, 12.117], [5.558, 7.905, 10.747], [2.15, 1.126, 6.007], [9.974, 0.565, 7.445], [9.91, 5.659, 6.414], [6.497, 2.114, 6.767], [3.774, 5.339, 9.79], [7.138, 0.727, 6.197], [1.661, 1.765, 14.014], [8.919, 4.444, 6.886], [8.658, 4.427, 8.505], [4.135, 9.626, 8.71], [7.373, 5.078, 9.215], [5.288, 9.041, 9.609], [1.236, 6.066, 10.982], [6.092, 4.233, 8.382], [0.895, 10.2, 11.136], [2.488, 2.455, 6.903], [8.942, 10.105, 8.263], [6.124, 3.7, 6.839], [1.508, 7.546, 6.124], [8.492, 1.073, 5.352], [7.313, 4.793, 10.778], [8.483, 0.013, 9.764], [8.098, 6.593, 9.012], [3.309, 4.565, 8.368], [6.03, 0.002, 5.251], [0.724, 1.404, 5.274], [3.679, 4.134, 10.913], [3.248, 3.44, 20.864], [4.998, 4.557, 21.146], [-0.249, 5.967, 20.664], [4.991, 5.928, 22.614], [6.932, 2.319, 17.217], [6.572, 0.863, 18.646], [6.646, 6.3, 18.531], [6.751, 1.974, 22.255], [6.749, 0.717, 20.673], [4.954, 2.107, 18.996], [1.497, 0.677, 22.627], [5.022, 3.467, 17.417], [6.746, 8.691, 20.856], [4.853, 7.343, 18.848], [6.576, 7.566, 16.959], [3.801, 6.963, 16.595], [4.046, 9.726, 13.353], [3.299, 0.712, 18.493], [8.437, 3.8, 17.266], [1.241, 3.506, 17.094], [3.236, 5.968, 20.664], [5.767, 0.914, 15.509], [8.502, 4.555, 21.148], [8.495, 5.93, 22.615], [5.128, 3.7, 15.287], [5.014, 4.837, 18.974], [8.504, 0.678, 22.625], [4.999, 0.678, 22.628], [4.996, 9.808, 21.155], [3.184, 6.108, 18.373], [3.245, 0.716, 20.671], [3.274, 0.256, 11.91], [-0.249, 3.44, 20.866], [3.242, 7.219, 22.249], [1.499, 4.558, 21.152], [-0.055, 0.635, 18.492], [-0.25, 0.718, 20.667], [-0.256, 8.692, 20.859], [5.002, 3.12, 22.675], [1.491, 8.371, 22.679], [8.639, 7.229, 18.476], [1.708, 1.912, 18.168], [1.546, 10.104, 19.123], [3.25, 1.971, 22.255], [6.595, 10.206, 16.974], [8.436, 4.645, 19.008], [8.481, 10.378, 18.926], [1.501, 3.12, 22.682], [4.996, 8.368, 22.677], [0.863, 6.737, 14.834], [9.8, 2.399, 17.651], [6.743, 7.221, 22.244], [2.467, 0.402, 14.479], [6.741, 5.966, 20.66], [4.876, 8.617, 17.189], [8.496, 9.808, 21.151], [-0.25, 1.969, 22.255], [3.129, 4.353, 17.179], [5.873, 5.327, 12.897], [-0.144, 6.152, 18.567], [6.752, 3.441, 20.861], [8.492, 8.37, 22.676], [5.065, 9.557, 15.139], [-0.156, 9.946, 16.889], [1.494, 9.808, 21.152], [3.244, 8.691, 20.865], [1.433, 7.186, 18.086], [10.136, 4.907, 16.898], [1.495, 5.928, 22.626], [8.5, 3.121, 22.682], [5.05, 9.994, 18.97], [-0.256, 7.222, 22.249], [3.149, 9.715, 17.135], [0.39, 9.107, 13.708], [8.701, 7.726, 15.154], [9.655, 7.187, 13.574], [1.373, 4.731, 18.994], [1.266, 2.649, 15.318], [6.687, 4.907, 17.02], [8.376, 8.852, 16.982], [0.309, 1.188, 13.228], [1.561, 9.151, 15.765], [5.123, 5.609, 14.764]]}, "run_times": ["melt and quench of 2 cells with the learned potential PET-MAD, 64 runs (155 atoms): 2,011 to 4,575 s each on 4 vCPUs (AMD EPYC, Intel Xeon).", "r²SCAN relaxation, 128 runs (155 atoms): 317 to 1,698 s each on 16 vCPUs (AMD EPYC, Intel Xeon).", "HSE06 single point, 4 runs (155 atoms): 602 to 861 s each on 16 vCPUs (AMD EPYC)."]}